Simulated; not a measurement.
{"formula": "Sc3PdIn3Ge2", "space_group": "P-62m", "property": "orbital make-up of the electronic states", "method": {"name": "r²SCAN, with Löwdin's projections of the states", "program": "our DFT code", "known_error": "In our tests on 61 crystals, our DFT code and VASP agreed within 0.05 eV on a centre and 1 point on a share nine times in ten, but another choice of orbitals often changes a share by 10 to 60% of itself, and typically moves a centre by 0.1 eV, or by 0.3 for an early metal's d and 0.7 for a metal's p."}, "notes": ["Our DFT code projects the states on free atoms' orbitals, made orthogonal by Löwdin's method, and our own script averages over energy, so counts and shares are approximate.", "A shell's centre is the mean energy of the middle 80% of its filled states, over all its element's atoms, and its marks are the means around their 10% and 90% points. Its count includes its share of the bonds, so a formally empty shell has one too.", "Energies are from the Fermi level, and states are counted down to −12 eV, or −17 for Sc 3d, In 5s, In 5p, Ge 4s and Ge 4p. A shell may have gaps between its marks, so its centre is a mean and needn't be a level. Weight in a distant band can pull a mark far out, and the centre too.", "Densities of states are of both spins, and are converged to about 5%, except beside narrow peaks and in dips. Those at the Fermi level are averaged over about 0.1 eV, so beside a steep edge they take in its tail.", "The rest of the states lies in shells that aren't named, such as most elements' outer s, or in no orbital, as between the atoms. Most metals' empty p shells aren't projected on, so their neighbours' counts and shares take in part of that weight.", "The d shell of Sc is wide enough to take in part of the neighbours' states, so its weight in the filled states and at the Fermi level can be too high.", "These states are calculated without spin–orbit coupling, which would split In 5p."], "structure": {"cell": {"a": 7.109, "c": 4.112}, "sites": [["Sc", "3f", 0.411, 0, 0], ["Pd", "1a", 0, 0, 0], ["In", "3g", 0.7496, 0, 0.5], ["Ge", "2d", "1/3", "2/3", 0.5]], "relaxed_in": "r²SCAN", "starting_structure": "a calculated one from the Alexandria database"}, "values": {"filled_shells": {"Sc 3d": {"electrons_per_atom": 1.9, "centre_eV": -2.07, "lower_mark_eV": -6.1, "upper_mark_eV": -0.2}, "Pd 4d": {"electrons_per_atom": 9.3, "centre_eV": -4.07, "lower_mark_eV": -5.2, "upper_mark_eV": -2.9}, "In 5s": {"electrons_per_atom": 1.0, "centre_eV": -6.81, "lower_mark_eV": -10.3, "upper_mark_eV": -2.3}, "In 5p": {"electrons_per_atom": 2.3, "centre_eV": -3.89, "lower_mark_eV": -9.0, "upper_mark_eV": -1.0}, "Ge 4s": {"electrons_per_atom": 1.3, "centre_eV": -9.3, "lower_mark_eV": -10.9, "upper_mark_eV": -4.6}, "Ge 4p": {"electrons_per_atom": 3.2, "centre_eV": -3.4, "lower_mark_eV": -6.8, "upper_mark_eV": -1.6}}, "states_at_the_fermi_level_per_eV_per_atom": 0.49, "mean_states_per_eV_per_atom_in_ranges_from_the_fermi_level": {"−1.5 to 0 eV": 0.31, "−0.3 to 0 eV": 0.5, "0 to 0.3 eV": 0.66, "0 to 1.5 eV": 0.76}, "shares_at_the_fermi_level_percent": {"Sc 3d": 60, "In 5p": 16, "Ge 4p": 7, "Pd 4d": 6, "In 5s": 4, "Ge 4s": 2, "the rest": 5}, "states_at_the_fermi_level_per_eV_per_atom_of_its_element": {"Sc 3d": 0.88, "Pd 4d": 0.27, "In 5s": 0.061, "In 5p": 0.24, "Ge 4s": 0.044, "Ge 4p": 0.16}}, "ground_state": {"method": "r²SCAN", "program": "our DFT code", "energy_above_hull_meV_per_atom": 70, "magnetic_order": "none"}, "notes_on_the_results": {"notes": ["Within 1.5 eV of the Fermi level the density of states, per eV and atom and averaged over about 0.1 eV, is highest (1.38) at +0.75 eV. It stays above half of that from +0.58 to +0.88 eV. Within 1.5 eV of the Fermi level it is lowest (0.19) at −0.90 eV."]}, "run_times": {"this_property": ["Our DFT code, r²SCAN single point with density of states (9 atoms, 324 k-points, 1,936-point k-mesh for the density of states): 23 s on 16 vCPUs (AMD EPYC)."]}}